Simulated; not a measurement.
{"formula": "NaPrTe2", "space_group": "Fd-3m", "property": "Bader charges", "method": {"name": "r²SCAN+rVV10, with Bader's analysis of the density", "program": "our DFT code", "known_error": "In our tests on ten compounds of lanthanides with 4f in the core, our DFT code's charge on the lanthanide was 0.03 to 0.08 e higher than VASP's, and no other element's differed by more."}, "notes": ["A Bader charge is not an oxidation state: in a salt it's usually smaller, and in an alloy it also counts how the atoms share the space.", "Our own script averages the atoms' charges, and gives any maximum of the density on a bond between two like atoms of a non-metal or metalloid to those atoms.", "The values leave out spin–orbit coupling.", "The remaining notes are on the crystal's structure and ground state.", "Pr is calculated as trivalent, with its 4f electrons held in the core, so their moment and levels are left out. Its PAW file is pslibrary's, regenerated with an added f projector that was set by agreement with VASP.", "The gap in r²SCAN+rVV10 is typically 20 to 30% too narrow, by our tests.", "With spin–orbit coupling a gap in r²SCAN+rVV10 is usually too narrow, so it needn't be nearer the real one than the gap without.", "The ground state's values with spin–orbit coupling are our DFT code's without it, plus the changes that VASP finds in r²SCAN, since our DFT code can't add it with our PAW files that hold 4f electrons in the core."], "caution": "The crystal's structure or ground state is in some doubt; see the notes after the results.", "values": {"mean_charges_e": {"Na": 0.86, "Pr": 1.78, "Te": -1.32}, "mean_basin_volumes_Å3": {"Na": 10.2, "Pr": 22.1, "Te": 50.4}}, "structure": {"origin_choice": 2, "cell": {"a": 12.869}, "sites": [["Na", "16c", 0, 0, 0], ["Pr", "16d", 0.5, 0.5, 0.5], ["Te", "32e", 0.2516, 0.2516, 0.2516]], "relaxed_in": "r²SCAN+rVV10", "starting_structure": "a measured one from the Crystallography Open Database"}, "ground_state": {"method": "r²SCAN+rVV10", "program": "our DFT code", "energy_above_hull_meV_per_atom": 0, "magnetic_order_without_4f_moments": "none"}, "notes_on_the_results": {"notes": ["The remaining notes are on the crystal's structure and ground state.", "An estimate puts this formula's other structure higher. It rests on a stored DFT result in VASP's r²SCAN, shifted by a fit to the scale of our DFT code's r²SCAN+rVV10. Only the shift depends on a structure that a learned potential relaxed.", "The ground state's band edges weren't searched for again with spin–orbit coupling, so its gap with that may be too wide."]}, "run_times": {"this_property": ["Our DFT code, r²SCAN+rVV10 single point with Bader charges (16 atoms, 4×4×4 k-mesh): 33 s on 4 vCPUs (AMD EPYC)."]}}